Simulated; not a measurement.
{"formula": "Ba4ZrTi3O12", "space_group": "R-3m", "property": "Raman spectrum", "method": {"name": "harmonic modes at Γ, from force constants, Born charges and Raman tensors by perturbation theory in r²SCAN, with Placzek's formula for a powder's areas at 532 nm and 300 K, off resonance", "program": "The DFT code, with our own scripts for the modes, their symmetries and their areas", "known_error": "In our tests on 40 insulators, half of 110 measured Raman lines were met within 1.4%, and nine in ten within 7%; none of those crystals had an imaginary mode at Γ."}, "notes": ["Strongest means of largest area. Widths aren't calculated, and a narrow line may stand taller.", "Only a few kinds of bond are examined in naming a mode's motion, so it may also stretch others.", "The remaining notes are on the crystal's structure and ground state.", "The gap in r²SCAN is typically 20 to 30% too narrow, by our tests."], "caution": "Some of these results are doubtful; see the notes after them.", "values": {"lines_allowed_by_symmetry": 16, "strongest_line_cm-1": null, "strongest_line_percent_of_area": null, "strongest_line_efficiency_1e-9_per_cm_per_sr": null, "total_efficiency_1e-9_per_cm_per_sr": null, "lines": [{"frequency_cm-1": 65, "symmetry": "Eg", "area_percent_of_strongest": null, "kinetic_energy_and_motion": "O 66%, Ba 27%"}, {"frequency_cm-1": 87, "symmetry": "A1g", "area_percent_of_strongest": null, "kinetic_energy_and_motion": "Ba 99%"}, {"frequency_cm-1": 90, "symmetry": "A1g", "area_percent_of_strongest": null, "kinetic_energy_and_motion": "Ba 98%"}, {"frequency_cm-1": 102, "symmetry": "Eg", "area_percent_of_strongest": null, "kinetic_energy_and_motion": "Ba 79%, O 21%"}, {"frequency_cm-1": 113, "symmetry": "Eg", "area_percent_of_strongest": null, "kinetic_energy_and_motion": "Ba 90%"}, {"frequency_cm-1": 227, "symmetry": "Eg", "area_percent_of_strongest": null, "kinetic_energy_and_motion": "O 99%"}, {"frequency_cm-1": 271, "symmetry": "Eg", "area_percent_of_strongest": null, "kinetic_energy_and_motion": "Ti 70%, O 28%; stretches Ti–O"}, {"frequency_cm-1": 301, "symmetry": "A1g", "area_percent_of_strongest": null, "kinetic_energy_and_motion": "O 50%, Ti 49%"}, {"frequency_cm-1": 358, "symmetry": "Eg", "area_percent_of_strongest": null, "kinetic_energy_and_motion": "O 98%"}, {"frequency_cm-1": 404, "symmetry": "A1g", "area_percent_of_strongest": null, "kinetic_energy_and_motion": "O 72%, Ti 27%"}, {"frequency_cm-1": 425, "symmetry": "Eg", "area_percent_of_strongest": null, "kinetic_energy_and_motion": "O 85%, Ti 15%"}, {"frequency_cm-1": 491, "symmetry": "Eg", "area_percent_of_strongest": null, "kinetic_energy_and_motion": "O 97%; stretches Ti–O"}, {"frequency_cm-1": 539, "symmetry": "Eg", "area_percent_of_strongest": null, "kinetic_energy_and_motion": "O 96%; stretches Ti–O"}, {"frequency_cm-1": 560, "symmetry": "A1g", "area_percent_of_strongest": null, "kinetic_energy_and_motion": "O 83%, Ti 17%; stretches Ti–O"}, {"frequency_cm-1": 676, "symmetry": "A1g", "area_percent_of_strongest": null, "kinetic_energy_and_motion": "O 98%; stretches Ti–O"}, {"frequency_cm-1": 833, "symmetry": "A1g", "area_percent_of_strongest": null, "kinetic_energy_and_motion": "O 96%; stretches Ti–O"}], "optical_modes_by_where_symmetry_allows_them": {"Raman": "7A1g + 9Eg", "infrared": "8A2u + 10Eu", "neither Raman nor infrared": "2A1u + 2A2g"}, "mean_electronic_permittivity": 4.75}, "structure": {"cell": {"a": 5.836, "c": 28.728}, "sites": [["Ba", "6c", 0, 0, 0.1321], ["Ba", "6c", 0, 0, 0.28], ["Zr", "3a", 0, 0, 0], ["Ti", "3b", 0, 0, 0.5], ["Ti", "6c", 0, 0, 0.4076], ["O", "18h", 0.1496, 0.8504, 0.4568], ["O", "18h", 0.1633, 0.8367, 0.6249]], "relaxed_in": "r²SCAN", "starting_structure": "a calculated one from the Open Quantum Materials Database"}, "ground_state": {"method": "r²SCAN", "program": "dft", "energy_above_hull_meV_per_atom": 25, "magnetic_order": "none"}, "notes_on_the_results": {"notes": ["By the unsettled areas, the line of largest area, at 271 cm⁻¹ and of symmetry Eg, has an efficiency of 141 × 10⁻⁹ per cm and steradian, and 19% of the area of all the lines. Together, they have 760 × 10⁻⁹ per cm and steradian.", "No strongest line or area counts as a value, since the structure is unstable as calculated.", "With a least direct gap of only 2.55 eV in r²SCAN, the Raman strengths are rough, and in our test a gap of 1.2 eV gave ZnO the wrong strongest line. They grow fast as a gap narrows, so any error in the gap shows in them, and a laser of 2.33 eV that is near the real gap, or above it, gives other strengths, by resonance.", "An imaginary frequency means that in r²SCAN the crystal would distort along that vibration. Moving the atoms along the vibration at 22i cm⁻¹ would lower the space group to Cm or C2, or further, depending on how its components are combined.", "An imaginary mode, Eu at 22i cm⁻¹, isn't Raman-active, and so isn't among the lines.", "Its harmonic spectrum, by frozen waves, has a mode of 21i cm⁻¹ at Γ, so the crystal may distort at 0 K, and all of this is for the undistorted structure."]}, "run_times": {"this_property": ["r²SCAN DFPT Γ-point phonons, permittivity and Born charges with their ground state (20 atoms, 64 k-points, further k-points of its own for the field's response): 61 s on 16 vCPUs (AMD EPYC).", "r²SCAN DFPT Raman tensors and χ⁽²⁾ with their ground state (20 atoms, 4×4×4 k-mesh, further k-points of its own for the field's response): 1.8 min on 16 vCPUs (AMD EPYC).", "Together these used 44 vCPU-minutes."]}}